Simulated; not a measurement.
{"formula": "ScGa2", "space_group": "P6/mmm", "property": "optical response and colour of a metal", "method": {"name": "r²SCAN", "program": "dft", "known_error": "In our tests on 21 metals, its reflectance near 633 nm missed the measured one by 4 percentage points in the median, but by 19 to 28 in copper, TiN and AuAl₂, and in an earlier test by 38 in VN."}, "notes": ["The spectrum is that of independent particles, without local fields or spin–orbit coupling. The free electrons' damping isn't calculated, but taken as 0.1 eV. The transitions between bands are smeared by 0.1 eV, and their lifetimes, which would smooth peaks and dips, are left out.", "A reflectance is a flat surface's at normal incidence, and the colour is that of its mirror reflection in daylight. They and ε are means over polarisations. The film is free-standing and has that mean ε, and the sunlight is AM1.5G. The sphere is far smaller than the wavelength, and a value for a range is a mean over photon energy.", "The lowest plasmon is taken as the first energy at which ε₁ rises through zero with an ε₂ under 2, or under 5 if that zero is sharp. The strongest peak of energy loss can lie far higher."], "values": {"unscreened_plasma_energy_of_free_electrons_eV": 4.9, "least_unscreened_plasma_energy_over_polarisations_eV": 4.36, "polarisation_of_plasmon_and_onset": "along c", "lowest_plasmon_eV": 7.78, "interband_onset_eV": null, "reflectance_percent": {"450 nm": 57, "550 nm": 54, "633 nm": 54, "650 nm": 54}, "permittivity_at_633_nm": {"ε1": 4.8, "ε2": 23}, "interband_ε2": {"0.5 eV": 12, "0.75 eV": 21, "1 eV": 31, "1.25 eV": 31, "1.5 eV": 27, "2 eV": 23, "3 eV": 18, "5 eV": 10}, "colour_CIELAB": {"L*": 78, "a*": 2, "b*": -2, "C*": 2}, "sunlight_absorbed_by_an_opaque_piece_percent": 43, "daylight_through_a_10_nm_film_percent": 19, "width_of_hyperbolic_range_eV": 0.0, "absorption_of_a_small_sphere_in_water_um2_per_um3": {"400 to 700 nm": 12, "700 to 1350 nm": 4.5}, "mean_interband_ε2_from_800_to_2500_nm": 26}, "structure": {"cell": {"a": 4.267, "c": 3.327}, "sites": [["Sc", "1a", 0, 0, 0], ["Ga", "2d", "1/3", "2/3", 0.5]], "relaxed_in": "r²SCAN", "starting_structure": "a calculated one from the Alexandria database"}, "ground_state": {"method": "r²SCAN", "program": "dft", "energy_above_hull_meV_per_atom": 12, "magnetic_order": "none"}, "notes_on_the_results": {"notes": ["The free electrons' plasma energy is 4.90 eV (4.4 across c and 5.8 along c). The plasmon is given for light polarised along c, where the crystal conducts best. That polarisation's ε₁ first rises through zero at 0.97 eV, but with an ε₂ of 35 that is too damped to count as a plasmon. The lowest zero that is sharp, or has little loss, is the plasmon at 7.78 eV. By axis, the lowest plasmons are: none under 8 eV (a zero at 0.66 eV is too damped) across c and 7.78 eV (a zero at 0.97 eV is too damped) along c.", "Up to 8 eV, the mean ε₂ of the transitions between bands has local peaks of 32 at 1.2 eV and 18 at 4.3 eV. For light polarised along c, the ε₂ of the transitions between bands is already over 1 at 0.3 eV, the lowest energy that is looked at, so no onset is given. A clear window, in which it stays under 1 just above the plasmon, is looked for only where the plasmon lies under 5 eV.", "At 633 nm, by axis, ε is 8.1 + 25i across c and −1.8 + 19i along c.", "The absorption of a small sphere of it in water has no strong, clear peak between 0.5 and 5 eV, but rises to 45 μm² per μm³ by 5 eV. The sphere's plasmon needs ε₁ near −3.5 and a small ε₂.", "From 1.11 eV to 2.15 eV, ε₁ is negative for one polarisation and positive for another, and that is the widest of several such stretches. But to count as hyperbolic it has to be larger in size than ε₂ in both, and no such range is 0.05 eV wide. Within that stretch it comes nearest at 1.42 eV, where ε is 8.9 + 30i across c and −8.8 + 30i along c.", "The remaining notes are on the crystal's structure and ground state.", "The crystal lies 12 meV per atom above another structure of this formula, a measured one (COD 1523235) in space group Imma."]}, "run_times": {"this_property": ["r²SCAN single point with independent-particle optics (3 atoms, 1,300 k-points, 42 bands, k·p interpolation between the k-points): 25 s on 4 vCPUs (Intel Xeon)."]}}